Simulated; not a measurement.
{"material": "amorphous SiO₂/largely crystalline HfO₂ with an oxide layer of 75% Al and 25% V", "family": "dipole layers between amorphous silica and largely crystalline hafnia", "design": {"dopant": "V", "codopant": "Al", "share": 75}, "added_cations_1e14_per_cm2": {"Al": 5.44, "V": 1.81}, "method": "Learned potentials made this structure. NEP89 quenched the two films, and PET-MAD relaxed them, and then, with every mass set to 25 u, melted the middle of the stack at 5000 K, held it at 3200 K for 4.5 ps, cooled it to 1400 K in 9 ps and then to 100 K, and relaxed it. r²SCAN at 500 eV (PAW, Γ point, dipole correction) then relaxed it for up to 12 steps, towards 0.12 eV/Å. Atoms tagged 0 stayed where the potentials put them, and those tagged 2 moved as one body. The undoped stacks' and crystalline oxides' values were calculated beforehand in the DFT code, with the same PAW files. A threshold shift is the vacuum step of a blank, which is the same stack with a layer of HfO₂, less this stack's.", "check_against_measurements": "This method missed its check: for six elements, differences between mean shifts were 0.32 V off, where 0.25 was allowed and predicting no change gives 0.44. That supports a large change's direction, and not its size. The other quantities are unchecked. Measured with Al alone, in other stacks: +40 mV for each 10¹⁴/cm² (Suarez-Segovia et al., IEEE Electron Device Letters), and +0.12 V for 0.56 nm of its oxide (Zheng et al., IEEE Transactions on Electron Devices, 2022). No measured shift was compared for V.", "limits": "There is no silicon channel, gate metal or fixed charge, and the layer was put at the interface by hand. The potentials have no explicit long-range electrostatics. PET-MAD's energies favour large dipoles more than r²SCAN's do, so it probably exaggerates differences between layers. The slab's free faces can set its gap. The melt's height is fixed by an assumed volume for each oxide, which the added thickness mostly repeats.", "note": "This is one small glass. Its step scatters from glass to glass by 0.6 to 1.2 V, depending on the layer, so only the mean of many is a prediction. A state's shares are as the DFT code divides it among the atoms, and another division would give other shares.", "zero_of_the_shifts": "The blank only adds HfO₂ to HfO₂, which should shift nothing, yet its vacuum step lies 0.26 ± 0.05 V from that of the stack with no layer, for an unknown cause. So the zero of these shifts is unsure by about that much, and those from the blank were mostly more negative than the measured ones.", "threshold_shift_of_all_cells_V": {"mean": 0.284, "standard_error": 0.077, "cells": 127, "mean_from_the_stack_with_no_layer": 0.555}, "r2SCAN": {"vacuum_step_hafnia_less_silica_eV": 0.08, "slab_gap_eV": 2.947, "highest_filled_state_shares": {"O": 0.95, "Si": 0.0, "Hf": 0.04, "V": 0.0, "Al": 0.0}, "lowest_empty_state_shares": {"O": 0.28, "Si": 0.0, "Hf": 0.03, "V": 0.68, "Al": 0.0}, "threshold_shift_V": -1.697, "largest_force_left_eV_per_angstrom": 0.567, "dopants": {"Al": {"effective_coordination_number": 3.97, "oxygen_bond_angstrom": 1.778, "share_of_its_oxygens_on_Si": 0.38, "share_of_its_oxygens_on_Hf": 0.48}, "V": {"effective_coordination_number": 3.95, "oxygen_bond_angstrom": 1.714, "share_of_its_oxygens_on_Si": 0.0, "share_of_its_oxygens_on_Hf": 0.62}}, "Si_O_Si_bridges": 43, "oxygens_on_one_Si": 9, "O_O_bonds": 0}, "structure_from_the_learned_potentials": {"cell_angstrom": [10.5, 10.5, 29.0], "elements": "O O O O Si O Si O O O O O Si O O Si Si Si O Si Si O O O Si O Si O O Si O O O Si O O O O O Si Si O O Si O O O O O Si Si O O O O O O Si Si O Si O O O Si Si O O Si O O Si O O Hf Hf O O O O O O O O O Hf Hf O Hf O Hf Hf Hf Hf O O Hf O Hf O O O O O O O O Hf Hf O Hf Hf Hf O O O Hf O O O O O O Hf O Hf O O O O O O Hf Hf O O O Hf O O O O Hf Hf V O Al O O V O Al Al O O O O O Al O O O O O Al Al", "tags": "1011000011011110101110010000111011011111000100010111010000001110010100101121121211222112121112222122121112122222112222212112111112122121111222121111111111111111111111", "positions_angstrom": [[1.713, 5.824, 10.011], [8.443, 6.073, 7.852], [6.851, 7.39, 11.564], [5.689, 0.616, 12.53], [9.724, 2.888, 8.334], [2.887, 0.908, 8.038], [4.263, 3.494, 7.006], [10.034, 6.24, 5.842], [0.798, 9.105, 10.161], [9.314, 8.949, 11.912], [4.219, 4.968, 6.339], [9.489, 6.225, 10.407], [3.217, 1.931, 9.354], [5.022, 8.552, 13.06], [5.105, 5.842, 12.846], [7.697, 0.242, 5.863], [1.811, 3.236, 11.772], [8.454, 5.959, 6.219], [6.619, 1.909, 10.337], [4.464, 4.666, 11.995], [6.014, 7.241, 12.945], [3.634, 6.554, 8.201], [2.22, 6.694, 6.036], [0.471, 4.313, 11.761], [1.938, 1.7, 6.952], [7.77, 4.581, 5.629], [6.352, 8.117, 6.123], [4.83, 7.526, 5.979], [7.51, 4.338, 9.499], [5.416, 1.703, 11.385], [8.151, 3.517, 11.774], [3.028, 2.708, 6.25], [8.918, 8.701, 9.054], [8.765, 5.326, 9.225], [8.655, 2.882, 7.146], [9.064, 2.112, 9.598], [6.984, 7.163, 14.208], [5.165, 3.221, 11.977], [2.052, 2.706, 10.237], [7.843, 2.939, 10.359], [7.491, 9.409, 8.506], [9.236, 10.458, 5.42], [0.541, 7.594, 7.937], [0.4, 8.786, 11.742], [6.641, 9.567, 5.391], [3.904, 3.24, 8.598], [10.012, 4.357, 8.968], [6.929, 9.677, 9.972], [6.643, 8.289, 7.706], [3.204, 5.823, 9.54], [0.424, 5.892, 11.151], [3.493, 0.123, 13.759], [7.672, 0.173, 7.497], [1.263, 9.775, 12.652], [0.144, 10.117, 7.704], [0.609, 8.67, 5.536], [5.844, 3.1, 6.835], [0.024, 8.908, 8.785], [0.727, 7.261, 6.337], [7.322, 1.73, 5.311], [1.958, 0.483, 13.488], [2.91, 4.309, 12.307], [4.378, 5.346, 10.446], [1.306, 0.767, 5.78], [0.179, 10.134, 6.074], [5.039, 10.078, 13.658], [0.671, 2.4, 7.752], [9.277, 5.75, 13.281], [3.73, 6.478, 6.603], [7.495, 7.1, 5.577], [4.154, 1.225, 10.445], [7.357, 3.101, 6.218], [7.577, 6.577, 18.671], [10.062, 7.141, 18.021], [7.391, 7.131, 23.261], [1.038, 3.608, 19.585], [3.68, 5.052, 16.153], [8.539, 1.881, 23.689], [2.22, 8.848, 19.314], [8.865, 3.632, 21.876], [7.459, 1.72, 19.733], [5.817, 8.863, 17.662], [3.288, 5.377, 23.686], [0.891, 3.628, 21.683], [0.852, 8.88, 23.641], [8.94, 5.291, 18.078], [8.907, 1.932, 18.33], [8.54, 8.879, 23.689], [6.084, 3.397, 19.579], [6.139, 3.633, 21.676], [1.162, 0.125, 19.588], [3.749, 9.124, 17.915], [0.997, 7.07, 19.541], [7.391, 3.631, 23.262], [3.294, 8.884, 23.685], [6.098, 8.882, 23.63], [4.73, 8.883, 22.156], [4.319, 7.138, 18.329], [9.982, 8.882, 22.167], [3.293, 1.882, 23.685], [8.215, 8.498, 16.298], [3.61, 3.631, 21.868], [9.531, 2.696, 13.821], [2.276, 5.334, 19.858], [10.282, 8.79, 20.039], [3.615, 7.132, 21.876], [1.128, 0.776, 14.853], [4.73, 1.883, 22.155], [7.394, 0.13, 23.262], [0.849, 1.883, 23.644], [9.982, 1.882, 22.168], [2.144, 3.63, 23.266], [6.202, 0.119, 19.4], [0.308, 9.087, 16.549], [8.863, 7.134, 21.87], [6.094, 5.382, 23.633], [2.144, 7.131, 23.266], [6.141, 7.13, 21.674], [0.893, 7.134, 21.682], [5.207, 5.356, 19.916], [3.614, 0.134, 21.869], [2.061, 3.859, 17.739], [2.281, 1.931, 19.513], [2.148, 0.131, 23.267], [1.754, 1.912, 12.669], [6.01, 7.396, 19.467], [7.595, 3.72, 18.255], [10.233, 1.903, 20.037], [5.01, 1.782, 20.145], [0.846, 5.386, 23.634], [0.536, 6.972, 15.083], [8.536, 5.384, 23.685], [4.727, 5.381, 22.158], [3.613, 5.294, 18.331], [6.098, 1.884, 23.629], [8.743, 5.416, 16.136], [10.178, 5.408, 19.998], [8.839, 6.84, 14.893], [2.131, 0.353, 17.633], [8.866, 0.131, 21.876], [0.892, 0.13, 21.686], [6.141, 0.13, 21.676], [8.935, 8.845, 18.261], [9.978, 5.384, 22.161], [2.64, 3.728, 16.104], [2.826, 8.48, 16.147], [6.81, 9.61, 16.398], [1.897, 6.585, 17.681], [7.504, 8.995, 19.665], [1.315, 7.686, 16.384], [4.86, 9.06, 20.045], [9.272, 4.079, 12.92], [0.662, 0.3, 16.626], [10.082, 0.097, 18.315], [10.109, 3.604, 18.176], [10.031, 1.675, 16.48], [7.581, 0.279, 17.586], [0.852, 7.213, 11.965], [3.472, 1.842, 18.072], [1.322, 3.675, 15.0], [5.879, 10.125, 15.016], [4.511, 3.405, 18.315], [3.407, 2.242, 16.219], [4.611, 0.477, 18.067], [0.142, 2.36, 15.008], [7.878, 8.627, 11.005]]}, "structure_after_r2SCAN": {"cell_angstrom": [10.5, 10.5, 29.0], "elements": "O O O O Si O Si O O O O O Si O O Si Si Si O Si Si O O O Si O Si O O Si O O O Si O O O O O Si Si O O Si O O O O O Si Si O O O O O O Si Si O Si O O O Si Si O O Si O O Si O O Hf Hf O O O O O O O O O Hf Hf O Hf O Hf Hf Hf Hf O O Hf O Hf O O O O O O O O Hf Hf O Hf Hf Hf O O O Hf O O O O O O Hf O Hf O O O O O O Hf Hf O O O Hf O O O O Hf Hf V O Al O O V O Al Al O O O O O Al O O O O O Al Al", "tags": "1011000011011110101110010000111011011111000100010111010000001110010100101121121211222112121112222122121112122222112222212112111112122121111222121111111111111111111111", "positions_angstrom": [[1.664, 5.89, 10.152], [8.443, 6.073, 7.852], [6.937, 7.317, 11.404], [5.733, 0.595, 12.471], [9.724, 2.888, 8.334], [2.887, 0.908, 8.038], [4.263, 3.494, 7.006], [10.034, 6.24, 5.842], [0.802, 9.148, 10.141], [9.32, 9.02, 11.884], [4.219, 4.968, 6.339], [9.453, 6.245, 10.432], [3.24, 1.923, 9.339], [5.214, 8.483, 12.994], [5.208, 5.784, 12.772], [7.697, 0.242, 5.863], [1.869, 3.22, 11.749], [8.454, 5.959, 6.219], [6.633, 1.9, 10.277], [4.482, 4.66, 11.904], [6.153, 7.144, 12.806], [3.634, 6.554, 8.201], [2.22, 6.694, 6.036], [0.48, 4.17, 11.752], [1.938, 1.7, 6.952], [7.77, 4.581, 5.629], [6.352, 8.117, 6.123], [4.83, 7.526, 5.979], [7.534, 4.338, 9.516], [5.437, 1.677, 11.325], [8.18, 3.45, 11.782], [3.028, 2.708, 6.25], [8.916, 8.7, 9.06], [8.788, 5.343, 9.243], [8.655, 2.882, 7.146], [9.075, 2.099, 9.587], [7.242, 6.989, 13.974], [5.158, 3.197, 11.878], [2.078, 2.659, 10.225], [7.852, 2.93, 10.343], [7.491, 9.409, 8.506], [9.236, 10.458, 5.42], [0.541, 7.594, 7.937], [0.413, 8.841, 11.72], [6.641, 9.567, 5.391], [3.904, 3.24, 8.598], [10.012, 4.357, 8.968], [6.929, 9.679, 9.967], [6.643, 8.289, 7.706], [3.103, 5.918, 9.588], [0.144, 5.909, 11.57], [3.585, -0.019, 13.71], [7.672, 0.173, 7.497], [1.303, 9.829, 12.592], [0.144, 10.117, 7.704], [0.609, 8.67, 5.536], [5.844, 3.1, 6.835], [0.024, 8.908, 8.785], [0.727, 7.261, 6.337], [7.322, 1.73, 5.311], [2.078, 0.455, 13.449], [2.942, 4.313, 12.289], [4.343, 5.369, 10.397], [1.306, 0.767, 5.78], [0.179, 10.134, 6.074], [5.152, 10.01, 13.582], [0.671, 2.4, 7.752], [9.607, 5.7, 12.953], [3.73, 6.478, 6.603], [7.495, 7.1, 5.577], [4.189, 1.172, 10.387], [7.357, 3.101, 6.218], [7.75, 6.576, 18.514], [10.187, 6.997, 17.824], [7.424, 6.95, 23.129], [1.087, 3.457, 19.448], [3.802, 4.881, 16.046], [8.572, 1.7, 23.557], [2.266, 8.665, 19.224], [8.898, 3.452, 21.744], [7.5, 1.576, 19.594], [5.924, 8.673, 17.534], [3.322, 5.197, 23.554], [0.924, 3.448, 21.551], [0.885, 8.7, 23.51], [9.016, 5.142, 17.924], [8.979, 1.75, 18.226], [8.574, 8.698, 23.557], [6.133, 3.221, 19.457], [6.173, 3.452, 21.544], [1.213, -0.056, 19.462], [3.828, 8.928, 17.822], [1.064, 6.899, 19.413], [7.425, 3.45, 23.13], [3.328, 8.704, 23.553], [6.132, 8.702, 23.498], [4.764, 8.702, 22.024], [4.42, 6.957, 18.198], [10.016, 8.701, 22.035], [3.327, 1.701, 23.553], [8.317, 8.349, 16.136], [3.644, 3.45, 21.736], [9.541, 2.631, 13.88], [2.338, 5.161, 19.739], [10.285, 8.576, 19.905], [3.648, 6.951, 21.744], [1.239, 0.712, 14.809], [4.764, 1.702, 22.024], [7.427, -0.051, 23.13], [0.883, 1.702, 23.512], [10.015, 1.701, 22.036], [2.177, 3.449, 23.134], [6.25, -0.043, 19.311], [0.436, 8.904, 16.22], [8.897, 6.954, 21.739], [6.127, 5.201, 23.501], [2.177, 6.95, 23.135], [6.174, 6.949, 21.542], [0.926, 6.953, 21.55], [5.309, 5.188, 19.767], [3.647, -0.047, 21.737], [2.103, 3.758, 17.609], [2.311, 1.769, 19.341], [2.182, -0.05, 23.136], [1.924, 1.892, 12.66], [6.086, 7.219, 19.355], [7.656, 3.629, 18.165], [10.279, 1.714, 19.881], [5.039, 1.6, 20.002], [0.88, 5.205, 23.502], [0.69, 6.704, 14.955], [8.57, 5.203, 23.554], [4.761, 5.2, 22.026], [3.693, 5.13, 18.217], [6.131, 1.703, 23.497], [8.82, 5.336, 15.947], [10.213, 5.247, 19.829], [9.009, 6.86, 14.865], [2.207, 0.115, 17.526], [8.9, -0.05, 21.744], [0.926, -0.051, 21.555], [6.175, -0.05, 21.544], [8.921, 8.605, 18.248], [10.011, 5.204, 22.03], [2.724, 3.586, 16.005], [2.972, 8.26, 16.017], [6.903, 9.467, 16.299], [2.007, 6.445, 17.574], [7.526, 8.838, 19.65], [1.443, 7.502, 16.229], [4.9, 8.868, 19.893], [9.397, 3.929, 12.859], [0.719, 0.099, 16.525], [10.174, -0.151, 18.162], [10.162, 3.448, 18.017], [10.08, 1.481, 16.4], [7.676, 0.06, 17.529], [0.837, 7.307, 12.034], [3.555, 1.641, 17.96], [1.385, 3.577, 14.928], [6.013, 10.056, 14.926], [4.561, 3.226, 18.193], [3.426, 2.061, 16.136], [4.694, 0.282, 17.929], [0.22, 2.25, 14.987], [7.936, 8.614, 10.933]]}, "run_times": ["melt and quench of 2 cells with the learned potential PET-MAD, 64 runs (166 atoms): 2,394 to 5,449 s each on 4 vCPUs (AMD EPYC, Intel Xeon).", "r²SCAN relaxation, 128 runs (166 atoms): 111 to 646 s each on 16 vCPUs (AMD EPYC, Intel Xeon).", "HSE06 single point, 4 runs (166 atoms): 408 to 1,117 s each on 16 vCPUs (AMD EPYC, Intel Xeon)."]}